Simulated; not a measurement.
{"formula": "TlAsS2", "space_group": "P2_1/c", "property": "relaxed structure and ground state", "method": {"name": "rVV10", "program": "VASP 6.6.1", "in_general": "The crystal is relaxed with density functional theory in VASP, a plane-wave PAW code, using rVV10, a nonlocal van der Waals functional, with spin. DFT starts from a learned potential's guess (PET-MAD or PET-OMat) where that lies near the starting structure, and from the starting structure too where the guess goes far. A few collinear magnetic orders are tried wherever a moment survives, and the relaxation keeps the starting symmetry unless such an order lowers it. All this is at 0 K, for perfectly ordered crystals, without zero-point energy, spin–orbit coupling or a Hubbard U. VASP gives the energies, forces and stresses, and our own optimiser moves the atoms and the cell, with the stress corrected for the finite cutoff.", "caveats": ["Spin–orbit coupling, which is left out, may narrow this gap. In our tests on 202 insulators with thallium, pooled over methods from PBE and r²SCAN to hybrids and G₀W₀, it took 0.15 eV off the gap in the median, and up to 1.0."]}, "values": {"volume_Å3_per_atom": 26.78, "density_g_per_cm3": 5.32, "formation_energy_eV_per_atom": -0.303, "band_gap_eV": 1.42, "least_direct_gap_eV": 1.43, "magnetic_order": "none"}, "structure": {"cell": {"a": 6.158, "b": 11.562, "c": 12.463, "beta": 105.04}, "sites": [["Tl", "4e", 0.162, 0.1844, 0.0576], ["Tl", "4e", 0.2733, 0.5604, 0.8999], ["As", "4e", 0.2259, 0.6653, 0.1917], ["As", "4e", 0.4521, 0.09, 0.8615], ["S", "4e", 0.1929, 0.5619, 0.6489], ["S", "4e", 0.2585, 0.0404, 0.6758], ["S", "4e", 0.2843, 0.6808, 0.3747], ["S", "4e", 0.4112, 0.208, 0.3334]], "relaxed_in": "rVV10", "starting_structure": "a measured one from the Crystallography Open Database", "before_relaxation": {"space_group": "P2_1/c", "cell": {"a": 6.114, "b": 11.313, "c": 12.296, "beta": 104.21}, "sites": [["Tl", "4e", 0.1628, 0.1879, 0.0523], ["Tl", "4e", 0.2644, 0.5557, 0.8989], ["As", "4e", 0.227, 0.6649, 0.1948], ["As", "4e", 0.466, 0.0863, 0.8647], ["S", "4e", 0.188, 0.557, 0.651], ["S", "4e", 0.271, 0.039, 0.683], ["S", "4e", 0.285, 0.689, 0.378], ["S", "4e", 0.425, 0.212, 0.333]]}}, "measured": ["Measured at an unlisted temperature: a = 6.114 Å, b = 11.313 Å, c = 12.296 Å and β = 104.21° (Balić-Žunić et al., Neues Jahrbuch für Mineralogie, Abhandlungen 168, 213, 1995; COD 9011731). The relaxed volume is 3.9% larger. In the measured cell, the relaxed fractional coordinates put every atom within 0.11 Å of its measured place."], "notes_on_the_results": {"notes": ["Relaxed TlAsS₂: space group P2_1/c, 32 atoms in the primitive cell, 26.78 Å³ per atom, 5.32 g/cm³", "Neighbours: Tl1 has 6 S at 3.05 to 3.49 Å [1 more S at 3.73 Å]. Tl2 has 5 S at 3.01 to 3.38 Å and 1 Tl at 3.52 Å [1 more S at 3.65 Å]. As1 and As2 have 3 S at 2.22 to 2.40 Å [AsS₃ trigonal pyramid]. S1 and S3 have 1 As at 2.22 to 2.25 Å and 3 Tl at 3.01 to 3.29 Å. S2 has 2 As at 2.38 and 2.40 Å (101° apart) and 3 Tl (1 at 3.17, 1 at 3.27 and 1 at 3.49 Å). S4 has 2 As at 2.37 and 2.39 Å (99° apart) and 2 Tl at 3.38 and 3.39 Å. The shortest Tl–As distance is 3.55 Å.", "DFT ends in this structure both from the starting structure and from a learned potential's guess.", "Formation energy: −0.303 eV per atom, from hcp Tl (space group P6_3/mmc), grey As (space group R-3m) and orthorhombic S₈ (space group Fddd).", "Magnetism: no moments survive from a start with parallel spins.", "Band gap (rVV10): 1.42 eV, indirect, from a point near k = (0.44, 0, −0.2) to the zone-boundary point k = (0.5, 0, 0). At their nearest, the two edges' k-points lie 0.13 Å⁻¹ apart. The least direct gap is 1.43 eV, at the zone-boundary point k = (0.5, 0, 0). Spin–orbit coupling, which is left out, may narrow this gap. In our tests on 202 insulators with thallium, pooled over methods from PBE and r²SCAN to hybrids and G₀W₀, it took 0.15 eV off the gap in the median, and up to 1.0. Here k is in the reciprocal axes of the conventional cell."]}, "run_times": {"this_calculation": ["The learned potential PET-MAD, first guess at the structure, which DFT may not use (32 atoms): 12 s on 4 vCPUs (Intel Xeon).", "VASP, rVV10 single point, 2 runs (32 atoms, 6 k-points, spin-polarised, light settings): 2.3 to 2.4 min each on 32 vCPUs.", "The learned potential PET-OMat, finite-difference Hessian to precondition DFT's relaxation, 3 runs (32 atoms): 11 to 16 s each on 4 vCPUs (Intel Xeon), summing to 40 s.", "VASP, rVV10 relaxation, 3 runs (32 atoms): from 6.2 min (6 k-points, 5 steps) to 14 min (6 k-points, 7 steps) on 32 vCPUs, summing to 32 min.", "VASP, rVV10 single point with band energies (32 atoms, 12 k-points, bands at 83 k-points): 22 min on 32 vCPUs (Intel Xeon).", "Together these used 31 vCPU-hours."]}}